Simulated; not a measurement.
{"formula": "BAs", "crystal": "BAs", "space_group": "F-43m", "property": "how much a point defect lowers the lattice thermal conductivity", "of": {"defect": "F on As's site", "site": "4c (0.25, 0.25, 0.25)", "charge": 1, "unpaired_electrons": 1, "guest's_distance_from_that_site_in_r²SCAN_Å": 0.67, "masses_amu": {"F": 19.0, "As": 74.9}, "1e20_per_cm3_as_percent_of_the_atoms": 0.14}, "series": ["Defects on As's site in BAs, at a charge of +1, as scatterers of heat", "F on As's site in BAs, at each charge, as a scatterer of heat", "F on As's site in different crystals, at a charge of +1, as a scatterer of heat"], "method": {"programs": "VASP 6.6.1 for the forces, phono3py 4.13 for three-phonon scattering and the Boltzmann equation, FourPhonon 1.3 for four-phonon scattering, and our own scripts for the sum over the three lowest branches, isotope scattering (by Tamura's formula), relaxations, force constants and T-matrix", "steps": ["The defect's spin and starting structure were taken from a separate search of ours in VASP, among several structures. By that search's energies in r²SCAN, set against HSE06's band edges, this is its stable charge for Fermi levels from 0 to 0.64 eV above the valence-band top, in a gap of 1.83 eV.", "It was relaxed in r²SCAN in supercells of 64 and 216 sites, and from r²SCAN's structure in HSE06 and in PBEsol in 64, each at that method's own lattice constants, in a uniform background charge, with its spin held. Since one k-point can distort a defect in the small supercell, r²SCAN relaxed it there with 4 symmetric ones, and the force that one alone then leaves was taken out of the other two methods' relaxations. Its distances and stretching constants are given for the large supercell in r²SCAN, and for the small one in the other two. ", "In each of those, force constants were calculated for the guest and its first neighbours, and for any far-moved or spin-bearing atoms and their neighbours, by moves of ±0.02 Å, with symmetry used for equivalent atoms. In r²SCAN's small supercell that was done for the nearest 17 atoms, out to about the second neighbours, and every method takes the outer ones' part from there. HSE06 and PBEsol take the change from the small supercell to the large one from r²SCAN. Further out, to about 9 Å, the change in the force constants comes from the defect's strain and the pure crystal's third-order constants.", "Each phonon's rate of scattering is the T-matrix's, which holds to all orders for one defect in an endless crystal (after Mingo and others, 2010). It's averaged over the defect's orientations, multiplied by the concentration, and added to the phonon's other rates. A rate that is given for a frequency is a weighted mean over the phonons within about 12% of it, each scaled to it as the fourth power (or within about 20% and as the square, for the pure crystal's). So near a sharp resonance it can be far from the rate at that very frequency. Mass and bonds interfere, so their separate parts don't add up to the whole. A resonance here is a frequency at which one scattering channel's phase shift rises through an odd multiple of π/2, where that channel scatters as strongly as it can. It may be sharp or very broad, and is counted only if the shift goes on by at least 0.1π before it falls back. The shifts are found with the crystal's spectrum smoothed over about 0.2% of its highest frequency, so a resonance that needs a sharper feature of that spectrum, such as a flat band's edge, isn't counted. In 200 tests on coarser grids of frequencies and wavevectors, 96% gave the same result within 3%. In the others the lowest resonance moved by up to 60%, or was found on only one grid.", "The pure crystal was relaxed in each method, at 0 K and with no thermal expansion. HSE06's was relaxed in r²SCAN with the hybrid's change in the forces and stress added, as found in a supercell of 64 atoms.", "Its harmonic force constants come from moving each atom by ±0.02 Å, in r²SCAN in a supercell of 216 atoms. HSE06's and PBEsol's are those, plus the method's own difference from r²SCAN in 64 atoms. Each supercell has one k-point, away from Γ, and a cutoff of 420 eV. The dipoles' long-range part has VASP's Born charges in PBEsol, and the electronic permittivity in r²SCAN from our DFT code.", "Its third- and fourth-order constants were fitted to the forces in small, randomly shaken supercells, in r²SCAN and in PBEsol. HSE06 has no fit of its own. It takes r²SCAN's, with the third order multiplied by 1.04, the ratio of the two methods' cubic forces in one shaken supercell.", "The conductivity is the lattice's alone, with three-phonon, four-phonon and natural isotope scattering, and is a mean over directions unless one is named. Relaxation times were summed over a mesh of 29,791 wavevectors, except in the three lowest branches, which our own script summed over 6,000 distinct ones that crowd towards Γ. There the three- and four-phonon rates are interpolated, with the three-phonon ones near Γ calculated on meshes two and four times as fine. For longer waves than were calculated, both are taken to fall as the square of the frequency. What the full solution of the Boltzmann equation adds to the relaxation times' result was taken from a mesh of 9,261 wavevectors, and the tunnelling between branches was added."], "known_error": "This method missed our pass mark against measurements at 300 K. For 11 impurities that give few free carriers, r²SCAN's added thermal resistivity is typically off by a factor of 1.6, either way, where the mark was 1.5. The worst three are off by 2.5 to 3, and the conductivity itself typically by 22%. Of 21 pairs of their samples that differ clearly, 15 are in the right order. A twelfth impurity gave no result. It's much worse for dopants that give free carriers. For five in Si, 3C-SiC and GaN, the measured added resistivity is typically four times r²SCAN's, and can be far more, probably because the carriers' own scattering is left out. So these values aren't those of a crystal with that many free carriers. The change in the force constants is cut off beyond the nearest atoms, in every method alike. Against r²SCAN's own forces for a frozen sound wave, on ten dopants, that put the bonds' part of the scattering off by about 10% in the middle of the acoustic band, and by a typical factor of 1.5 (2.7 at worst) at the lowest frequencies tested, either way. Against published calculations of 12 defects, r²SCAN's added resistivity is within 40% for nine. For three shallow dopants it's about two to four times smaller than theirs, which we haven't explained."}, "results": {"r²SCAN": {"mean_conductivity_at_300_K_without_free_carriers_W_per_m_K": {"pure": 1450, "1e17 per cm³": 1390, "1e18 per cm³": 1030, "1e19 per cm³": 348, "1e20 per cm³": 85.9, "1e21 per cm³": 24.8}, "defects_per_cm3_that_lower_it_by": {"a tenth": 2.7e+17, "half": 2.7e+18}, "with_1e20_defects_per_cm3": {"fall_at_300_K_percent": 94, "added_thermal_resistivity_at_300_K_m_K_per_kW": 11, "conductivity_at_300_K_with_part_of_the_scattering_W_per_m_K": {"the change of mass alone": 230, "the change of the bonds alone": 82.6}, "other_conductivities_W_per_m_K": {"at 200 K": {"pure": 2620, "with_defects": 115}, "at 400 K": {"pure": 882, "with_defects": 72.4}, "at 600 K": {"pure": 435, "with_defects": 58.7}, "with boundaries that limit free paths to 20 nm, at 300 K": {"pure": 24.7, "with_defects": 15.2}, "with boundaries that limit free paths to 100 nm, at 300 K": {"pure": 111, "with_defects": 31.0}, "with boundaries that limit free paths to 1000 nm, at 300 K": {"pure": 617, "with_defects": 48.6}}, "below_which_half_of_the_heat_is_carried_by_relaxation_times_at_300_K": {"frequency_THz": {"pure": 5.7}, "free_path_nm": {"pure": 870}}, "mean_scattering_rates_of_phonons_at_300_K_per_ns": {"1.5 THz": {"by_the_defects": 1.7, "by_their_mass_alone": 0.12, "by_their_bonds_alone": 2.8, "in_the_pure_crystal": 3.8}, "2 THz": {"by_the_defects": 6.1, "by_their_mass_alone": 0.36, "by_their_bonds_alone": 180, "in_the_pure_crystal": 7.9}, "3 THz": {"by_the_defects": 68, "by_their_mass_alone": 1.8, "by_their_bonds_alone": 37, "in_the_pure_crystal": 8.1}, "4 THz": {"by_the_defects": 130, "by_their_mass_alone": 6.1, "by_their_bonds_alone": 120, "in_the_pure_crystal": 4.7}, "6 THz": {"by_the_defects": 100, "by_their_mass_alone": 36, "by_their_bonds_alone": 90, "in_the_pure_crystal": 3.8}, "8 THz": {"by_the_defects": 98, "by_their_mass_alone": 58, "by_their_bonds_alone": 91, "in_the_pure_crystal": 9.2}}}, "lowest_resonance": {"frequency_THz": 3.6}, "the_guest's_neighbours": [{"to": "1 B", "distance_Å": 1.43, "stretching_constant_eV_per_Å2": 17.8}, {"to": "1 B", "distance_Å": 2.66, "stretching_constant_eV_per_Å2": 0.1}, {"to": "2 B", "distance_Å": 2.69, "stretching_constant_eV_per_Å2": 0.3}], "As's_neighbours_in_the_pure_crystal": [{"to": "4 B", "distance_Å": 2.07, "stretching_constant_eV_per_Å2": 8.2}], "principal_stiffnesses_against_moving_that_atom_alone_eV_per_Å2": {"F": [2.9, 3.0, 22.6], "As in the pure crystal": [20.2, 20.2, 20.2]}}, "HSE06": {"mean_conductivity_at_300_K_without_free_carriers_W_per_m_K": {"pure": 1620, "1e17 per cm³": 1550, "1e18 per cm³": 1130, "1e19 per cm³": 362, "1e20 per cm³": 86.6, "1e21 per cm³": 24.3}, "defects_per_cm3_that_lower_it_by": {"a tenth": 2.4e+17, "half": 2.4e+18}, "with_1e20_defects_per_cm3": {"fall_at_300_K_percent": 95, "added_thermal_resistivity_at_300_K_m_K_per_kW": 11, "conductivity_at_300_K_with_part_of_the_scattering_W_per_m_K": {"the change of mass alone": 244, "the change of the bonds alone": 83.2}, "other_conductivities_W_per_m_K": {"at 200 K": {"pure": 2810, "with_defects": 116}, "at 400 K": {"pure": 1010, "with_defects": 73.2}, "at 600 K": {"pure": 505, "with_defects": 59.9}, "with boundaries that limit free paths to 20 nm, at 300 K": {"pure": 25.3, "with_defects": 15.5}, "with boundaries that limit free paths to 100 nm, at 300 K": {"pure": 114, "with_defects": 31.4}, "with boundaries that limit free paths to 1000 nm, at 300 K": {"pure": 657, "with_defects": 48.7}}, "below_which_half_of_the_heat_is_carried_by_relaxation_times_at_300_K": {"frequency_THz": {"pure": 5.8}, "free_path_nm": {"pure": 960}}, "mean_scattering_rates_of_phonons_at_300_K_per_ns": {"1.5 THz": {"by_the_defects": 1.9, "by_their_mass_alone": 0.11, "by_their_bonds_alone": 4.1, "in_the_pure_crystal": 3.2}, "2 THz": {"by_the_defects": 7.3, "by_their_mass_alone": 0.35, "by_their_bonds_alone": 310, "in_the_pure_crystal": 6.8}, "3 THz": {"by_the_defects": 120, "by_their_mass_alone": 1.7, "by_their_bonds_alone": 35, "in_the_pure_crystal": 7.6}, "4 THz": {"by_the_defects": 120, "by_their_mass_alone": 5.8, "by_their_bonds_alone": 120, "in_the_pure_crystal": 4.7}, "6 THz": {"by_the_defects": 100, "by_their_mass_alone": 35, "by_their_bonds_alone": 93, "in_the_pure_crystal": 3.5}, "8 THz": {"by_the_defects": 110, "by_their_mass_alone": 62, "by_their_bonds_alone": 96, "in_the_pure_crystal": 8.4}}}, "lowest_resonance": {"frequency_THz": 3.3}, "the_guest's_neighbours": [{"to": "1 B", "distance_Å": 1.42}, {"to": "3 B", "distance_Å": 2.67}], "As's_neighbours_in_the_pure_crystal": [{"to": "4 B", "distance_Å": 2.06, "stretching_constant_eV_per_Å2": 8.9}], "principal_stiffnesses_against_moving_that_atom_alone_eV_per_Å2": {"F": [2.9, 3.0, 23.9], "As in the pure crystal": [21.1, 21.1, 21.1]}}, "PBEsol": {"mean_conductivity_at_300_K_without_free_carriers_W_per_m_K": {"pure": 1250, "1e17 per cm³": 1200, "1e18 per cm³": 921, "1e19 per cm³": 325, "1e20 per cm³": 81.5, "1e21 per cm³": 22.8}, "defects_per_cm3_that_lower_it_by": {"a tenth": 3e+17, "half": 3e+18}, "with_1e20_defects_per_cm3": {"fall_at_300_K_percent": 93, "added_thermal_resistivity_at_300_K_m_K_per_kW": 11, "conductivity_at_300_K_with_part_of_the_scattering_W_per_m_K": {"the change of mass alone": 225, "the change of the bonds alone": 78.2}, "other_conductivities_W_per_m_K": {"at 200 K": {"pure": 2250, "with_defects": 109}, "at 400 K": {"pure": 770, "with_defects": 68.5}, "at 600 K": {"pure": 382, "with_defects": 55.4}, "with boundaries that limit free paths to 20 nm, at 300 K": {"pure": 24.3, "with_defects": 14.6}, "with boundaries that limit free paths to 100 nm, at 300 K": {"pure": 108, "with_defects": 29.2}, "with boundaries that limit free paths to 1000 nm, at 300 K": {"pure": 569, "with_defects": 45.1}}, "below_which_half_of_the_heat_is_carried_by_relaxation_times_at_300_K": {"frequency_THz": {"pure": 5.4}, "free_path_nm": {"pure": 840}}, "mean_scattering_rates_of_phonons_at_300_K_per_ns": {"1.5 THz": {"by_the_defects": 2.3, "by_their_mass_alone": 0.13, "by_their_bonds_alone": 4.8, "in_the_pure_crystal": 3.5}, "2 THz": {"by_the_defects": 8.8, "by_their_mass_alone": 0.4, "by_their_bonds_alone": 250, "in_the_pure_crystal": 7.3}, "3 THz": {"by_the_defects": 110, "by_their_mass_alone": 2.0, "by_their_bonds_alone": 50, "in_the_pure_crystal": 6.9}, "4 THz": {"by_the_defects": 140, "by_their_mass_alone": 7.8, "by_their_bonds_alone": 130, "in_the_pure_crystal": 4.9}, "6 THz": {"by_the_defects": 100, "by_their_mass_alone": 46, "by_their_bonds_alone": 95, "in_the_pure_crystal": 4.0}, "8 THz": {"by_the_defects": 91, "by_their_mass_alone": 51, "by_their_bonds_alone": 82, "in_the_pure_crystal": 11}}}, "lowest_resonance": {"frequency_THz": 3.2}, "the_guest's_neighbours": [{"to": "1 B", "distance_Å": 1.43}, {"to": "2 B", "distance_Å": 2.64}, {"to": "1 B", "distance_Å": 2.67}], "As's_neighbours_in_the_pure_crystal": [{"to": "4 B", "distance_Å": 2.07, "stretching_constant_eV_per_Å2": 8.4}], "principal_stiffnesses_against_moving_that_atom_alone_eV_per_Å2": {"F": [2.7, 2.8, 21.5], "As in the pure crystal": [19.5, 19.5, 19.5]}}}, "agreement": "At 300 K, 1e20 of these defects per cm³ lower the mean conductivity by 94% in r²SCAN, 95% in HSE06 and 93% in PBEsol. So the methods agree closely on the added resistivity, whose largest value is 1.05 times the smallest. Beside that of the As that it replaces, the guest's mean stiffness is 53% lower in r²SCAN, 53% lower in HSE06 and 54% lower in PBEsol. In every method the change of the bonds alone scatters more than that of mass. The lowest resonance is at 3.6 THz in r²SCAN, 3.3 THz in HSE06 and 3.2 THz in PBEsol.", "structure": {"host": {"cell_in_Å": {"r²SCAN": {"a": 4.787}, "HSE06": {"a": 4.768}, "PBEsol": {"a": 4.778}}, "sites_in_r²SCAN": [["B", "4a", 0.0, 0.0, 0.0], ["As", "4c", 0.25, 0.25, 0.25]], "starting_structure": "a measured one from the Crystallography Open Database"}, "the_guest's_place_in_r²SCAN_as_fractions_of_the_cell": [0.337, 0.172, 0.326], "nearby_atoms_in_r²SCAN_in_Å_from_the_guest_with_x_along_a_and_y_in_the_plane_of_a_and_b": [["F", 0.0, 0.0, 0.0], ["B", 0.8, -0.83, 0.84], ["B", 0.96, 1.76, -1.75], ["B", -1.79, -0.99, -1.74], ["B", -1.79, 1.75, 1.0], ["As", 1.99, -2.04, -0.36], ["As", 1.99, 0.37, 2.04], ["As", -0.41, -2.03, 2.04], ["As", 1.98, 2.77, -0.34], ["As", 1.98, 0.35, -2.76], ["As", -0.4, -2.02, -2.76], ["As", -0.4, 2.77, 2.03], ["As", -2.81, -2.03, -0.35], ["As", -2.81, 0.36, 2.03], ["B", 3.18, 1.56, 0.84], ["B", 3.18, -0.83, -1.55], ["B", 0.79, -3.22, -1.55], ["B", 0.79, 1.56, 3.23], ["B", -1.61, -3.22, 0.84], ["B", -1.61, -0.83, 3.23]]}, "notes": {"on all the methods": ["These values are for this defect alone, spread at random, with no clusters or precipitates. The higher concentrations may be far more than the crystal can dissolve.", "A charged defect comes with free carriers or with other defects that balance its charge, and their own scattering is left out, as is any heat that carriers conduct. For a shallow dopant, the free carriers can scatter more than the dopant does.", "Scattering by the defect's spin, or by its hopping between equivalent distortions, is left out.", "In r²SCAN the guest has moved 0.7 Å off the site of the As that it replaces, so it isn't a plain substitution.", "Spin–orbit coupling is left out.", "In r²SCAN, the added resistivity at 1e20 per cm³ changes by 6.3% without the finest mesh of wavevectors, by relaxation times, and by 6.2% if the second neighbours' own force constants come from the strain alone.", "In the small supercell, one k-point leaves a force of up to 0.21 eV/Å in r²SCAN on the structure that was relaxed with several. So the defect feels its periodic images strongly there, and the other methods' differences from r²SCAN are less sure.", "The pure crystal's own force constants and scattering rates were calculated once beforehand, in 80 core-hours, which the runs below leave out.", "VASP prints its BRMIX warning once in a charged cell's first, rough run, since that starts from neutral atoms' density. That one is harmless."]}, "run_times": ["r²SCAN relaxation in VASP, 2 runs (64 to 216 atoms): 372 to 1,127 s each on 32 vCPUs (Intel Xeon).", "r²SCAN relaxation in VASP (64 atoms): 86 s on 16 vCPUs (AMD EPYC).", "r²SCAN force constants in VASP, 2 runs (64 atoms): 464 to 2,412 s each on 16 vCPUs (Intel Xeon).", "the change in the force constants, and the supercell's stability, 4 runs: 1 to 2 s each on 4 vCPUs (AMD EPYC).", "r²SCAN force constants in VASP, 7 runs (216 atoms): 889 to 2,052 s each on 32 vCPUs (AMD EPYC, Intel Xeon).", "the T-matrix, and the Boltzmann equation in phono3py, 3 runs: 257 to 415 s each on 16 vCPUs (AMD EPYC, Intel Xeon).", "the scattering's phase shifts, for any resonances, 3 runs: 83 to 98 s each on 16 vCPUs (AMD EPYC, Intel Xeon).", "HSE06 relaxation in VASP (64 atoms): 525 s on 16 vCPUs (Intel Xeon).", "HSE06 single point, with the orbitals' phases, in VASP (64 atoms): 219 s on 16 vCPUs (Intel Xeon).", "HSE06 force constants in VASP, 4 runs (64 atoms): 960 to 1,890 s each on 16 vCPUs (AMD EPYC).", "PBEsol relaxation in VASP (64 atoms): 132 s on 16 vCPUs (AMD EPYC).", "PBEsol force constants in VASP (64 atoms): 949 s on 16 vCPUs (AMD EPYC)."]}